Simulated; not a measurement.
{"formula": "MgAs2", "space_group": "I4_122", "property": "second-order optical susceptibility", "method": {"name": "the symmetry of the structure as r²SCAN relaxed it, within 0.03 Å", "program": "dft", "known_error": "It is exact for that structure, but the relaxation can lose a weak distortion, and can't find one that the starting structure's symmetry forbids."}, "notes": ["It is zero at low frequency, since the point group allows only d₁₄ = −d₂₅, which Kleinman's symmetry forbids there. At higher frequencies d₁₄ needn't be zero.", "The remaining notes are on the crystal's structure and ground state.", "The gap in r²SCAN is typically 20 to 30% too narrow, by our tests."], "caution": "The crystal's structure or ground state is in some doubt; see the notes after the results.", "values": {"powder_d_pm_per_V": 0.0, "largest_d_with_pump_and_harmonic_polarised_alike_pm_per_V": 0.0}, "structure": {"cell": {"a": 7.945, "c": 4.602}, "sites": [["Mg", "4a", 0, 0, 0], ["As", "8f", 0.4432, 0.25, 0.125]], "relaxed_in": "r²SCAN", "starting_structure": "a calculated one from the Alexandria database"}, "ground_state": {"method": "r²SCAN", "program": "dft", "energy_above_hull_meV_per_atom": 46, "magnetic_order": "none"}, "notes_on_the_results": {"notes": ["The remaining notes are on the crystal's structure and ground state.", "Only estimates put some other structures of this formula higher, so one may still be lower. They rest on stored DFT results in the DFT code's r²SCAN+rVV10, shifted by a fit to the scale of the DFT code's r²SCAN. Only the shift depends on structures that a learned potential relaxed."]}}